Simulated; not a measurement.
{"formula": "Ru2Sb2O7", "space_group": "Fd-3m", "property": "electric field gradients and quadrupole couplings", "method": {"name": "r²SCAN", "program": "dft", "known_error": "In our tests on 74 crystals, 83 quadrupole couplings of various elements lay typically 10% from the measured ones, and within 25% four times in five, though small ones can be far off."}, "notes": ["The gradients are for atoms at rest. Vzz is the tensor's principal value of largest size. A coupling is the size of eQVzz/h, for the isotope's tabulated quadrupole moment Q (Stone, IAEA, INDC(NDS)-0833, 2021). A site's number counts its element's sites in the structure's order.", "Spin–orbit coupling is left out, which can move the gradients at and beside Sb. In our tests it moved some heavy elements' by next to nothing, and Bi's in Bi₂Se₃ by over half."], "caution": "The crystal's structure or ground state is in some doubt; see the notes after the results.", "structure": {"origin_choice": 2, "cell": {"a": 10.075}, "sites": [["Ru", "16c", 0, 0, 0], ["Sb", "16d", 0.5, 0.5, 0.5], ["O", "8b", 0.375, 0.375, 0.375], ["O", "48f", 0.3368, 0.125, 0.125]], "relaxed_in": "r²SCAN", "starting_structure": "a guess, made by putting other elements into another crystal's structure, and relaxing or resizing it with learned potentials"}, "values": {"sites": {"Ru": {"Vzz_1e21_V_per_m2": -2.53, "asymmetry": 0.0, "isotope": "101Ru", "quadrupole_coupling_size_MHz": 28.1, "highest_NQR_line_MHz": 8.43}, "Sb": {"Vzz_1e21_V_per_m2": 6.42, "asymmetry": 0.0, "Vzz_axis": "along ⟨111⟩ (towards a neighbouring O)", "isotope": "121Sb", "quadrupole_coupling_size_MHz": 84.3, "highest_NQR_line_MHz": 25.3}, "O1": {"Vzz_1e21_V_per_m2": 0.0}, "O2": {"Vzz_1e21_V_per_m2": -1.4, "asymmetry": 0.72, "isotope": "17O", "quadrupole_coupling_size_MHz": 0.867, "highest_NQR_line_MHz": 0.24}}}, "ground_state": {"method": "r²SCAN", "program": "dft", "energy_above_hull_meV_per_atom": 147, "magnetic_order": "none"}, "notes_on_the_results": {"notes": ["Among the atoms of Sb, Vzz lies along 4 different directions.", "By Löwdin's projections, Sb's p orbital along the axis of Vzz holds 0.53 electrons, and the two across it 0.61 each on average. These counts move charge from anions to cations, so they compare only between sites with like neighbours, and to about 0.03 electron. In our tests an imbalance of under 0.2 electron followed the gradient poorly.", "The remaining notes are on the crystal's structure and ground state.", "In r²SCAN, a gap as narrow as this crystal's is often half the real one, or less."]}, "run_times": {"this_property": ["r²SCAN single point with electric field gradients (22 atoms, 6×6×6 k-mesh): 11 s on 4 vCPUs (AMD EPYC).", "r²SCAN single point (22 atoms, 6×6×6 k-mesh): 14 s on 4 vCPUs (AMD EPYC).", "Together these used 1.7 vCPU-minutes."]}}